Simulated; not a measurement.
{"formula": "Y4GeTe3", "space_group": "Cmmm", "property": "plasma frequency and Fermi velocity", "method": {"name": "r²SCAN+rVV10", "program": "The DFT code and BoltzTraP2 26.3.1", "known_error": "In our tests on 28 metals, its plasma frequencies missed the measured ones by 13% in the median and were mostly too high, most of all in the magnets Fe and FeSn, at 1.7 and 2.6 times the measured."}, "notes": ["BoltzTraP2 interpolated the bands from 2783 irreducible k-points. The sums over the Fermi surface are at 300 K, without spin–orbit coupling. The plasma frequency is Drude's, unscreened. All electrons are taken to have one mean free path λ, which isn't calculated. Correlations that make electrons heavier are left out."], "structure": {"cell": {"a": 8.679, "b": 12.172, "c": 4.273}, "sites": [["Y", "4g", 0.276, 0, 0], ["Y", "4j", 0, 0.2659, 0.5], ["Ge", "2c", 0.5, 0, 0.5], ["Te", "2d", 0, 0, 0.5], ["Te", "4e", 0.25, 0.25, 0]], "relaxed_in": "r²SCAN+rVV10", "starting_structure": "a calculated one from the Alexandria database"}, "values": {"plasma_frequency_eV": 3.49, "rms_fermi_velocity_1e5_m_per_s": 5.91, "resistivity_times_mean_free_path_1e-16_ohm_m2": 24.9, "lowest_plasma_frequency_eV": 3.43, "highest_plasma_frequency_eV": 3.61, "resistivity_times_mean_free_path_along_best_axis_1e-16_ohm_m2": 24.0, "resistivity_times_mean_free_path_along_worst_axis_1e-16_ohm_m2": 25.5}, "ground_state": {"method": "r²SCAN+rVV10", "program": "dft", "energy_above_hull_meV_per_atom": 4, "magnetic_order": "none"}, "notes_on_the_results": {"notes": ["The plasma frequency is 3.61 eV along c, 3.45 along b and 3.43 along a, with a root mean square of 3.49. On their own k-mesh, these sums have 0.38 states per eV and atom at the Fermi level.", "The resistivity times λ is 24.0 × 10⁻¹⁶ Ω m² along c, 25.4 along a and 25.5 along b, with a harmonic mean of 24.9."]}, "run_times": {"this_property": ["r²SCAN+rVV10 single point with band energies, 10 runs (8 atoms, 224 k-points): from 10 s (bands at 64 k-points) to 41 s (bands at 1,391 k-points) on 16 vCPUs (AMD EPYC), summing to 3.7 min.", "BoltzTraP2, band interpolation and Boltzmann transport, 5 runs (8 atoms, 4 bands): from 5 s (64 irreducible k-points) to 58 s (2,783 irreducible k-points) on 4 vCPUs (AMD EPYC), summing to 83 s.", "Together these used 64 vCPU-minutes."]}}